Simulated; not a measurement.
{"formula": "V3SCl7", "space_group": "Cm", "property": "band gap", "method": {"name": "HSE06, without phonons or spin–orbit coupling", "program": "our DFT code", "known_error": "In our tests on 44 magnetic insulators of 3d metals, HSE06 missed the measured gap, mostly an edge of absorption, by 0.7 eV on average, and was usually too wide."}, "notes": ["Whether the gap is direct is judged in the zone of the magnetic cell, which is twice as large as the crystal's primitive cell and folds its bands.", "HSE06 can hold up moments and open a false gap in a compound that is really a metal, as many with one d electron or a mixed valence are.", "The remaining notes are on the crystal's structure and ground state.", "r²SCAN+U+rVV10 can choose the wrong magnetic order, or give one to a crystal that really has none.", "With a U, an order of the d orbitals can distort a crystal far more than it really does."], "structure": {"cell": {"a": 12.144, "b": 6.902, "c": 5.75, "beta": 90.56}, "sites": [["V", "2a", 0, 0, 0], ["V", "4b", 0.2432, 0.2386, 0.9935], ["S", "2a", 0.1629, 0, 0.7597], ["Cl", "2a", 0.3237, 0, 0.2411], ["Cl", "2a", 0.6653, 0, 0.7736], ["Cl", "2a", 0.8286, 0, 0.2412], ["Cl", "4b", 0.0815, 0.242, 0.2354], ["Cl", "4b", 0.4111, 0.2568, 0.775]], "relaxed_in": "r²SCAN+U+rVV10 (U = 1 eV on V)", "starting_structure": "a calculated one from the Alexandria database"}, "values": {"band_gap_eV": 2.5, "gap_type": "indirect", "least_direct_gap_eV": 2.58, "sizes_of_the_largest_moments_within_atomic_spheres_μB": {"V": 1.72}}, "ground_state": {"method": "r²SCAN+U+rVV10", "program": "our DFT code", "energy_above_hull_meV_per_atom": 29, "band_gap_eV": 1.23, "magnetic_order": "antiferromagnetic"}, "repeats": [{"of": "a hybrid functional", "report": ["VASP repeated HSE06 on the ground state's structure, at the same band edges, and found a gap of 2.50 eV. It ran on a coarse k-mesh. Its gap is corrected by the change in our DFT code's from that mesh to a finer one, which is under 0.01 eV and is included in that figure.", "Moments in HSE06: V1 1.71 (1.70 before), V2 1.71 (1.71 before) μB, with a net moment of 0.00 μB per formula unit."], "run_times": {"this_calculation": ["Our DFT code, HSE06 single point with band energies (22 atoms, 2 k-points, bands at 2 k-points, spin-polarised): 18 s on 16 vCPUs (AMD EPYC)."]}}], "notes_on_the_results": {"notes": ["The remaining notes are on the crystal's structure and ground state.", "The crystal's relaxation began in space group P3m1 with 11 atoms in the primitive cell, and didn't keep that symmetry."]}, "run_times": {"this_property": ["Our DFT code, HSE06 single point with band energies (22 atoms, 18 k-points, bands at 9 k-points, spin-polarised): 2.9 min on 16 vCPUs (Intel Xeon)."]}}